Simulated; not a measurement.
{"formula": "Y2ZnSb", "space_group": "Amm2", "property": "plasma frequency and Fermi velocity", "method": {"name": "r²SCAN+rVV10", "program": "The DFT code and BoltzTraP2 26.3.1", "known_error": "In our tests on 28 metals, its plasma frequencies missed the measured ones by 13% in the median and were mostly too high, most of all in the magnets Fe and FeSn, at 1.7 and 2.6 times the measured."}, "notes": ["BoltzTraP2 interpolated the bands from 347 irreducible k-points. The sums over the Fermi surface are at 300 K, without spin–orbit coupling. The plasma frequency is Drude's, unscreened. All electrons are taken to have one mean free path λ, which isn't calculated. Correlations that make electrons heavier are left out."], "values": {"plasma_frequency_eV": 3.11, "rms_fermi_velocity_1e5_m_per_s": 3.87, "resistivity_times_mean_free_path_1e-16_ohm_m2": 20.3, "lowest_plasma_frequency_eV": 2.21, "highest_plasma_frequency_eV": 4.05, "resistivity_times_mean_free_path_along_best_axis_1e-16_ohm_m2": 11.7, "resistivity_times_mean_free_path_along_worst_axis_1e-16_ohm_m2": 38.2}, "structure": {"cell": {"a": 4.153, "b": 4.333, "c": 11.16}, "sites": [["Y", "2a", 0, 0, 0], ["Y", "2b", 0.5, 0, 0.2856], ["Zn", "2a", 0, 0, 0.7366], ["Sb", "2b", 0.5, 0, 0.5684]], "relaxed_in": "r²SCAN+rVV10", "starting_structure": "a calculated one from the Alexandria database"}, "ground_state": {"method": "r²SCAN+rVV10", "program": "dft", "energy_above_hull_meV_per_atom": 49, "magnetic_order": "none"}, "notes_on_the_results": {"notes": ["The plasma frequency is 4.05 eV along a, 2.77 along c and 2.21 along b, with a root mean square of 3.11. On their own k-mesh, these sums have 0.62 states per eV and atom at the Fermi level.", "The resistivity times λ is 11.7 × 10⁻¹⁶ Ω m² along a, 27.5 along c and 38.2 along b, with a harmonic mean of 20.3."]}, "run_times": {"this_property": ["r²SCAN+rVV10 single point with band energies (4 atoms, 480 k-points, bands at 150 k-points): 17 s on 4 vCPUs (AMD EPYC).", "r²SCAN+rVV10 single point with band energies, 2 runs (4 atoms, 480 k-points): 8 s (bands at 347 k-points) and 12 s (bands at 320 k-points) on 16 vCPUs (AMD EPYC).", "BoltzTraP2, band interpolation and Boltzmann transport, 2 runs (4 atoms, 3 bands): 3 s (150 irreducible k-points) and 3 s (347 irreducible k-points) on 4 vCPUs (AMD EPYC).", "Together these used 6.9 vCPU-minutes."]}}